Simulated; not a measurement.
{"formula": "MnFe(PO4)2", "space_group": "Pmn2_1", "property": "piezoelectric response", "method": {"name": "r²SCAN+U (U = 1.7 eV on Mn and 2.5 eV on Fe), from the Berry phases and stresses of strained cells, the Born charges and the vibrations at Γ, at 0 K, with those charges from Berry phases, and with the electronic permittivity in HSE06, in its magnetic order", "program": "dft", "known_error": "In our tests of r²SCAN on three crystals like wurtzite, d₃₃ was 2 to 20% from the measured one, and a soft crystal's coefficients, or those whose electrons' and atoms' parts largely cancel, can be much further off; none of those tests was on a magnet."}, "notes": ["Perturbation theory here doesn't take r²SCAN with spin, so the electronic permittivity, on which k² and g rest in part, is HSE06's. In our tests HSE06's electronic permittivity was 5% below the measured one in MnO, and 7 to 25% below PBEsol+U's in four oxides.", "The coefficients are the independent ones of one domain, in Voigt's notation, with x along a and y in the plane of a and b. e is for a held strain, and d for a free crystal. Both change sign in the inverted crystal.", "The remaining notes are on the crystal's structure and ground state.", "In our tests on oxides, the gap in r²SCAN with a U missed measured ones by 0.5 eV on average, and was about as often too wide as too narrow.", "r²SCAN+U can choose the wrong magnetic order, or give one to a crystal that really has none."], "values": {"largest_longitudinal_e_C_per_m2": 0.46, "largest_longitudinal_d_pC_per_N": 3.0, "largest_shear_d_pC_per_N": 1.9, "size_of_hydrostatic_d_pC_per_N": 11.2, "largest_longitudinal_g_mV_m_per_N": 34.4, "largest_thickness_coupling_k2_percent": 2.5, "largest_shear_thickness_coupling_k2_percent": 1.0, "largest_clamped_film_e31f_C_per_m2": 0.77, "largest_harvesting_figure_GPa": 8.0, "e_C_per_m2": {"e15": 0.03, "e24": 0.02, "e31": 0.76, "e32": 0.6, "e33": 0.44}, "d_pC_per_N": {"d15": 1.0, "d24": 0.4, "d31": 4.9, "d32": 3.7, "d33": 2.6}, "elastic_constants_GPa": {"C11": 164, "C12": -8.8, "C13": -1.2, "C22": 148, "C23": 36.7, "C33": 118, "C44": 51.4, "C55": 31.8, "C66": 3.6}}, "structure": {"cell": {"a": 5.898, "b": 9.765, "c": 4.81}, "sites": [["Mn", "2a", 0, 0.0354, 0], ["Fe", "2a", 0, 0.5249, 0.377], ["P", "2a", 0, 0.3446, 0.8255], ["P", "2a", 0, 0.8487, 0.5205], ["O", "2a", 0, 0.1914, 0.7655], ["O", "2a", 0, 0.3688, 0.136], ["O", "2a", 0, 0.6951, 0.5708], ["O", "2a", 0, 0.8735, 0.2061], ["O", "4b", 0.2021, 0.4189, 0.6777], ["O", "4b", 0.2035, 0.9185, 0.6665]], "relaxed_in": "r²SCAN+U (U = 1.7 eV on Mn and 2.5 eV on Fe)", "starting_structure": "a calculated one from the Alexandria database"}, "ground_state": {"method": "r²SCAN+U", "program": "dft", "energy_above_hull_meV_per_atom": 11, "magnetic_order": "antiferromagnetic"}, "notes_on_the_results": {"notes": ["The longitudinal e is largest in size along (x, y, z) = (0.53, 0.00, 0.85), at +0.46 C/m². Of that, −0.02 comes from the electrons with the atoms held, and +0.48 from the atoms' shifts, to which the vibration at 1075 cm⁻¹ (67% O and 33% P, by kinetic energy) gives +0.27.", "A plate's most nearly longitudinal thickness vibration has a coupling k² of up to 2.5%, with the plate's normal along (x, y, z) = (0.62, 0.00, 0.79). Along it, the static permittivity with the cell held is 9.7, and the stiffness against stretching is 98 GPa. A shear thickness vibration's k² is up to 1.0%, with the normal along (x, y, z) = (0.33, 0.60, 0.72). Its motion is along (x, y, z) = (0.88, 0.30, −0.36), with an e of 0.16 C/m² in size and a stiffness at zero field of 32.8 GPa. The static permittivity along that normal is 8.7.", "In a film that its substrate holds in the plane, the transverse coefficient e₃₁,f, which is the charge on its faces for a stretch in the plane, is up to 0.77 C/m² in size, with the film's normal along c. With that normal, e₃₁,f is +0.77 C/m² for a stretch along (x, y, z) = (1.00, 0.00, 0.00), against +0.47 for one across that. Of the +0.77, +0.04 comes from the electrons with the atoms held, and +0.73 from the atoms' shifts, to which the vibration at 159 cm⁻¹ (57% Mn, 25% O and 13% P, by kinetic energy) gives +0.51. The harvesting figure e₃₁,f²/ε is up to 8.0 GPa, with the normal along c, where the film's relative permittivity is 8.3.", "In size, the largest longitudinal d is 3.0 pC/N, along (x, y, z) = (0.63, 0.00, 0.78). The largest voltage coefficient g of a plate with electrodes on its faces, which is d over the free crystal's permittivity, both along its normal, is 34.4 mV m/N, along (x, y, z) = (0.45, 0.00, 0.89). The largest shear coefficient of any cut is 1.9 pC/N in size, with the field along (x, y, z) = (0.53, 0.00, 0.85), and the shear in a plane that contains the field. The hydrostatic coefficient, which is the polarisation that an equal pressure on all sides gives, is 11.2 pC/N in size. For a field along the polar axis, in whichever sense gives the larger result, the least of the three principal strain coefficients is 2.6 pC/N, so the crystal swells in every direction.", "For comparison, the crystal was relaxed again and calculated wholly in PBEsol, with a U of 3.5 eV on Fe and 3.9 eV on Mn. Its volume there is 1.4% larger. Its gap on the k-mesh is then 1.38 eV. That gives a largest longitudinal e of 0.52 C/m² and d of 4.2 pC/N. That relaxation, and any run in PBEsol with phonons or Berry phases, count in this record's times, but not in its values."]}, "run_times": {"this_property": ["r²SCAN+U finite-difference Γ-point phonons with their ground state (24 atoms, 48 k-points, spin-polarised): 11 min on 16 vCPUs (AMD EPYC).", "r²SCAN+U single point with Berry-phase polarisation, 52 runs (24 atoms, spin-polarised): from 18 s (90 k-points) to 76 s (168 k-points) on 16 vCPUs, summing to 27 min.", "HSE06 single point (24 atoms, 18 k-points, spin-polarised): 3.1 min on 16 vCPUs (AMD EPYC).", "HSE06 DFPT permittivity and Born charges with their ground state (24 atoms, 18 k-points, further k-points of its own for the field's response, spin-polarised): 7.9 min on 32 vCPUs (AMD EPYC).", "PBEsol+U single point, 4 runs (24 atoms, spin-polarised): from 14 s to 36 s (both of those: 16 k-points, light settings) on 4 vCPUs, summing to 1.7 min.", "PBEsol+U single point (24 atoms, 144 k-points, spin-polarised): 27 s on 16 vCPUs (AMD EPYC).", "PBEsol+U search for the lowest filling of the orbitals, 2 runs (24 atoms, 12 k-points, spin-polarised, light settings): 16 to 25 s each on 4 vCPUs.", "PBEsol+U relaxation (24 atoms, 36 k-points, spin-polarised, 7 steps): 17 s on 16 vCPUs (AMD EPYC).", "PBEsol+U single point with band energies, 3 runs (24 atoms, 144 k-points, spin-polarised): from 24 s (bands at 10 k-points) to 50 s (bands at 96 k-points) on 16 vCPUs (AMD EPYC), summing to 1.7 min.", "PBEsol+U DFPT Γ-point phonons, permittivity and Born charges with their ground state (24 atoms, 80 k-points, further k-points of its own for the field's response, spin-polarised): 6.3 min on 16 vCPUs (AMD EPYC).", "PBEsol+U single point with Berry-phase polarisation, 7 runs (24 atoms, 168 k-points, spin-polarised): 28 to 43 s each on 16 vCPUs (AMD EPYC), summing to 4.1 min.", "Together these used 19 vCPU-hours."]}}